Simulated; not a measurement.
{"film": "amorphous InGaZnO₄ of low density (5.24 g/cm³)", "defect": "one H in an oxygen vacancy", "method": "Plane-wave PAW DFT in VASP 6.6.1, with the potentials In_d, Ga_d_GW, Zn, O and H, at 450 eV, in a periodic amorphous cell of about 72 metal atoms, made self-consistent at the one k-point (¼, ¼, ¼). Each run begins with a rough one in PBEsol, which in a charged cell gives a BRMIX warning, as it starts from neutral atoms. Every run is a single point at a structure that r²SCAN relaxed in our DFT code, in a cell that a learned potential had quenched. A defect's structure is a minimum from a search about one site. It needn't be the lowest there, nor its charge the stable one. The cell has one defect for about 100 O, and a uniform background cancels any charge. Its O are matched to the perfect film's by the least movement, which also names any vacant site, and a distance from the defect is from the nearest of that site and its H. r²SCAN and LAK are meta-GGAs, and HSE06 is a screened hybrid. A shift is a core electron's binding energy, as XPS sees it, less its element's mean in the perfect cell. An initial-state shift has no hole, and is that of the depth of r²SCAN's 1s level, for the metals too. A shift with the hole comes from the cost in total energy of taking an electron from one atom's O 1s, In 3d, Ga 2p or Zn 2p shell and out of the cell, while the valence electrons relax, without spin, and the atoms and the other core electrons are held. That cost less the 1s level's depth is set against its mean over eight O, or two atoms of that metal, drawn at random from the perfect cell, and the difference is added to the initial-state shift. A defect's cell is aligned with the perfect one on the levels of the half of the atoms that lie furthest from the defect. The atoms described are any hydroxyl's O, the nearest metal to any H on metal and, where electrons are trapped, the nearby metal or pair of metals whose spheres gain most s electrons in r²SCAN. Beside an H, those must also match the metals that hold the electrons in our DFT code. If that leaves no O or no metal, the most changed one is added, which is that within 4 Å whose 1s level the defect moves most, up or down. In, Ga and Zn count as bonded to O within 2.65, 2.35 and 2.5 Å, and to H within 2.45, 2.2 and 2.25, and H to O within 1.3.", "film's_making": "The film is modelled by 8 cubic, periodic and stoichiometric cells of 168 atoms, with no surface and no hydrogen of their own. A learned potential cooled each from a melt, at 10 K/ps from 1,900 to 700 K, in a swollen box that it then released, which left it less dense, with wider voids. r²SCAN relaxed the cells to zero pressure, though a cube keeps a shear stress of about 1 GPa, and aged them: it put a vacancy (neutral, and +2) or a proton at each O, or a hydride beside each metal atom, relaxed, undid that and relaxed again, and kept any form that was over 0.04 eV lower with no O–O or metal–metal bond. A wider search can still find lower ones. A sputtered or ALD film isn't made so, and its structure may differ.", "known_errors": "An initial-state shift can have the wrong sign beside a defect: in our first 450 or so defects, r²SCAN's hole added 0.4 to 1.0 eV at a hydroxyl, and took 0.3 to 1.0 eV from a metal with trapped electrons, 0.2 ± 0.1 from a hydride's metal and 0.1 ± 0.2 from an O beside a vacancy. Beside a charged defect that was alone, with no free carriers, the shifts would be roughly 0.2 eV higher for each positive charge and lower for each negative one, which can be 100% of them, and that isn't added. The few drawn atoms leave the zero of the shifts with a hole unsure by about 0.04 eV, or 8% of a shift of 0.5 eV. In five defects' cells, a cutoff of 600 eV or four k-points moved r²SCAN's shifts by at most 0.01 eV, or 2% of their mean size. Between gases, such shifts were within about 5% of those of PySCF with all electrons, though each metal had only two or three gases. No larger cell was tried, and no second code has repeated a film.", "lab_check": "Against hydroxyls' measured O 1s shifts in eight crystalline hydroxides and oxyhydroxides, r²SCAN's were 14% (0.16 eV) off on average, mostly too small, which passes our bar of 25%. LAK's and HSE06's were 12% off. In amorphous InGaZnO₄, ZnGa₂O₄ and ZnAl₂O₄, seven separations of O 1s from a metal's line, less the same in that metal's own oxide, were 92% (0.23 eV) off in r²SCAN, which misses that bar, though the sources themselves scatter by 0.1 to 0.3 eV. The shifts of metal–metal bonds in GaSe and InSe had the right sign and were 33% too small, but are too few for a test. No shift at a vacancy or a hydride was checked.", "series": "XPS shifts: single H atoms in oxygen vacancies in amorphous InGaZnO₄ of low density (5.24 g/cm³)", "cell": {"name": "cell 6, site 162", "atoms_with_no_defect": "In24 Ga24 Zn24 O96", "side_Å": 13.49, "film's_density_g/cm³": 5.24}, "charge": "+1", "hydrogen_is": "H on metal", "metals_about_the_vacant_site_in_the_perfect_film": "InZn2", "atoms_within_4_Å_of_the_defect_or_described_below,_by_their_numbers_in_this_cell,_xyz_in_Å": "the vacant site: 0.66 -0.02 -0.02; H 167: 0.00 0.00 0.00; Zn 53: -0.02 -1.50 -0.88; In 1: -0.66 1.54 -0.80; O 150: 1.30 2.27 -0.96; O 101: 0.47 -2.39 1.19; O 157: -0.63 -0.66 -2.56; O 117: 1.90 -2.30 -1.24; Zn 57: 3.55 0.22 0.28; O 75: -2.62 0.65 -1.15; Ga 37: 2.19 -2.62 0.61; Ga 33: 1.91 2.89 0.67; O 89: 3.39 -1.40 1.27; O 144: 3.32 1.84 1.18; O 137: -1.06 -3.18 -0.97; O 138: -1.94 2.96 0.16; O 134: 3.86 -0.03 -1.61; O 122: 0.50 3.15 1.75; Ga 24: 3.03 -1.41 -2.51; Ga 31: -0.82 -3.58 0.78; In 16: -2.74 -0.71 -2.83", "atoms": [{"line": "O 1s of atom 89", "is": "the most changed O within 4 Å", "neighbours_(and_how_many_O_each_metal_has)": "Ga at 1.83 Å (4 O), Zn at 1.88 Å (3 O), Zn at 1.90 Å (3 O)", "from_the_defect_Å": 3.32, "in_the_perfect_film": "Ga at 1.81 Å (4 O), Zn at 1.87 Å (3 O), Zn at 1.98 Å (4 O)", "moved_from_there_Å": 0.2, "initial-state_shift_in_r²SCAN_eV": 0.7, "of_which_the_change_from_the_perfect_film_eV": 0.65, "shift_with_the_hole_eV": {"r²SCAN": 0.93, "LAK": 0.91, "HSE06": 0.94}}, {"line": "Zn 2p of atom 53", "is": "the nearest metal to an H on metal", "neighbours": "O at 1.97, 1.98, 2.11 and 2.31 Å; H at 1.74 Å; nearest metal Ga at 2.78 Å", "from_the_defect_Å": 1.74, "in_the_perfect_film": "O at 1.89, 1.93, 1.96 and 2.11 Å; nearest metal Ga at 2.93 Å", "moved_from_there_Å": 0.16, "initial-state_shift_in_r²SCAN_eV": 0.53, "of_which_the_change_from_the_perfect_film_eV": 0.48, "shift_with_the_hole_eV": {"r²SCAN": 0.29, "LAK": 0.29, "HSE06": 0.28}}], "other_atoms_within_4_Å": {"columns": "the atom (and its neighbours), its distance from the defect in Å, its initial-state shift in r²SCAN, and the change in that from the perfect film, in eV", "rows": ["In 1 (4 O and 1 H, was 5 O) 1.86 0.45 0.31", "O 150 (In2Ga) 2.55 0.24 0.36", "O 101 (Ga2Zn) 2.67 0.01 -0.01", "O 157 (InGaZn) 2.72 0.02 0.08", "O 117 (InGa2Zn) 2.87 0.91 0.04", "Zn 57 (3 O, was 4 O) 2.92 1.10 1.31", "O 75 (In4) 2.94 0.28 -0.05", "Ga 37 (4 O) 3.08 0.34 0.24", "Ga 33 (4 O) 3.24 -0.07 0.29", "O 144 (Ga2Zn) 3.46 0.51 0.55", "O 137 (InGaZn) 3.49 -0.24 -0.30", "O 138 (In3) 3.54 -0.45 0.04", "O 134 (Ga2Zn) 3.58 1.03 0.58", "O 122 (InGaZn) 3.62 -0.03 0.10", "Ga 24 (4 O) 3.71 0.51 0.09", "Ga 31 (4 O) 3.76 0.14 -0.01", "In 16 (5 O) 4.00 0.02 -0.02"]}, "initial-state_shifts_in_r²SCAN_of_the_cell's_95_O": {"mean_change_from_the_perfect_film_of_the_11_within_4_Å_eV": 0.19, "greatest_eV": {"here": 1.04, "at_the_same_sites_in_the_perfect_film": 1.04}, "number_over_+0.8_eV": {"here": 6, "at_the_same_sites_in_the_perfect_film": 4}}, "rough_addition_to_the_shifts_beside_the_defect_if_it_were_alone,_with_no_background_or_free_carriers,_as_a_point_charge_in_the_film's_calculated_static_permittivity_eV": 0.25, "mean_seconds_for_one_hole_on_16_vCPUs,_with_the_last_two_starting_from_r²SCAN's_orbitals": {"the start in PBEsol": 298, "r²SCAN": 560, "LAK": 604, "HSE06": 2666}, "run_times": ["r²SCAN ground state, with core levels and field gradients, in VASP, 2 runs (168 atoms): 673 to 827 s each on 16 vCPUs (AMD EPYC).", "single points with a core hole in r²SCAN, then LAK, then HSE06, in VASP, 2 runs (168 atoms): 3,743 to 4,516 s each on 16 vCPUs (Intel Xeon).", "LAK ground state, with core levels and field gradients, in VASP (168 atoms): 923 s on 16 vCPUs (AMD EPYC).", "HSE06 ground state, with core levels and field gradients, in VASP (168 atoms): 2,975 s on 16 vCPUs (Intel Xeon)."]}